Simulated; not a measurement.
{"material": "amorphous As₁₇Se₅₅Te₂₈", "family": "infrared chalcogenide glasses", "design": {"base": "Se", "second": "Te", "second_percent": 28, "third": "As", "third_percent": 17, "fourth": null, "fourth_percent": 0}, "nominal_atomic_percent": {"As": 17.0, "Se": 55.0, "Te": 28.0}, "method": "One cell of this glass, which learned potentials quenched from the melt and DFT then relaxed. One cell's values scatter about the glass's. The melts were cooled under a load, which was chosen to bring six trial glasses near their measured densities. So fast a quench leaves more disorder than a real glass has, and the composition may really crystallise or unmix. VASP then calculated the cells in r²SCAN+rVV10 at one k-point, without spin. A cell counts as relaxed if no force is over 0.15 eV/Å. A learned potential proposes how the ions follow a strain or a field, and directions in which it slides are pinned. That can leave one cell's modulus a fifth too high. The moduli are Voigt's averages, an upper bound. Neighbours are counted within 0.4 Å of the sum of their covalent radii but not across four-membered rings, and their means are over the atoms. The mean bond length averages each kind of bond's median. The formation energy is from the elements' crystals and molecules, whose runs had their own cutoff and k-meshes, with no correction. The electrons' responses are plain r²SCAN's. The spectrum is of independent electrons on a finer mesh, with the empty bands raised by HSE06's shift. Tauc's line is fitted where α is 100,000 to 400,000 per cm. The index is at 1550 nm, from that spectrum alone. The index leaves out the defects' absorption, below the Tauc gap or under 0.25 eV in r²SCAN. A nearly gapless cell's index can be a fifth from the others'.", "check_against_measurements": {"summary": "Against measurements on chalcogenide films and glasses, this method's mean error, and its root-mean-square error in a change, were: density 3% low and 4% (32 cases, and 1 with no value); Young's modulus 14% low and 20% (32 cases); index 7% high and 11% (18 cases); dielectric constant κ 4% high and 24% (8 cases, and 2 with no value); Tauc gap 22% low and 29% (27 cases). Over amorphous materials of all sorts, they were 1% high and 2% for 50 bond lengths, and 1% high and 13% for 53 coordination numbers. Between like materials the Tauc gap did no better than predicting no change. There were too few cases to judge dielectric constant κ. No formation energy or thermal conductivity was compared.", "properties": {"density": {"bar": "met", "least_change_taken_as_resolved": "10%"}, "Young's modulus": {"bar": "missed, with an error in a change of 20%, against a bar of 13% and 44% for predicting no change", "least_change_taken_as_resolved": "22%"}, "refractive index": {"bar": "missed, with an error in a change of 11%, against a bar of 3.5% and 22% for predicting no change", "least_change_taken_as_resolved": "13%"}, "mean bond length": {"bar": "missed, with an error in a change of 2.7% among films, against a bar of 2% and 22% for predicting no change", "least_change_taken_as_resolved": "4%"}, "mean coordination number": {"bar": "missed, with an error in a change of 13% (15% among films), against a bar of 10% and 69% for predicting no change", "least_change_taken_as_resolved": "17%"}}, "failed": {"Tauc gap, between like materials": "an error in a change of 29%, against a bar of 9% and 24% for predicting no change"}}, "atoms_in_the_cell": {"As": 16, "Se": 53, "Te": 27}, "density_g_per_cm3": 4.814, "youngs_modulus_gpa": 13.521, "mean_coordination": 2.208, "mean_bond_length_angstrom": 2.517, "formation_energy_ev_per_atom": 0.055, "bulk_modulus_gpa": 12.518, "shear_modulus_gpa": 5.122, "failures": [], "structure_from_the_learned_potential": {"cubic_cell_side_angstrom": 14.381, "positions_angstrom": {"As": [[12.039, 1.127, 8.746], [9.852, 4.929, 6.071], [4.277, 13.031, 5.317], [8.741, 13.923, 5.407], [1.312, 13.698, 3.197], [10.364, 12.628, 2.448], [10.788, 8.184, 3.098], [0.599, 4.438, 12.72], [12.893, 7.225, 12.187], [12.491, 9.67, 9.434], [11.447, 1.876, 0.579], [12.148, 4.17, 4.067], [1.889, 11.169, 0.469], [13.51, 10.422, 2.972], [2.98, 6.094, 0.738], [9.04, 3.79, 13.283]], "Se": [[9.054, 1.543, 6.963], [3.869, 3.826, 6.466], [1.956, 13.597, 5.575], [4.634, 13.181, 7.665], [10.534, 0.192, 3.879], [8.479, 11.595, 3.632], [5.956, 6.525, 7.279], [4.125, 11.33, 13.815], [9.583, 10.753, 7.137], [13.361, 0.919, 6.729], [9.572, 7.276, 6.471], [0.469, 9.148, 4.468], [0.638, 5.314, 0.639], [11.415, 3.366, 13.05], [13.524, 6.115, 4.022], [9.352, 6.163, 13.507], [13.536, 2.223, 3.322], [7.973, 6.746, 10.044], [11.48, 10.189, 4.309], [11.96, 13.223, 9.667], [10.786, 4.872, 2.208], [4.633, 0.892, 4.461], [8.757, 7.671, 4.305], [10.882, 4.316, 8.177], [12.525, 5.931, 8.45], [1.363, 12.547, 8.79], [13.553, 12.734, 3.732], [9.49, 1.359, 11.037], [3.953, 0.191, 0.133], [13.438, 9.515, 11.703], [5.837, 5.875, 9.62], [0.645, 13.114, 14.352], [6.609, 0.617, 3.142], [9.108, 13.665, 0.634], [0.057, 8.833, 8.317], [2.929, 3.935, 12.339], [6.72, 12.941, 11.751], [9.437, 9.045, 1.324], [9.238, 10.423, 10.371], [0.707, 6.509, 11.522], [3.908, 0.302, 10.461], [2.854, 11.955, 2.563], [3.576, 9.085, 8.9], [13.808, 2.092, 10.07], [8.558, 3.549, 10.941], [11.282, 14.064, 14.019], [10.512, 12.842, 6.684], [11.152, 7.664, 9.473], [3.063, 6.381, 3.12], [13.796, 2.051, 0.986], [6.076, 6.886, 1.069], [3.415, 3.735, 1.075], [4.085, 9.344, 12.577]], "Te": [[11.39, 9.816, 14.208], [0.427, 10.888, 6.847], [14.153, 12.728, 10.802], [7.528, 3.651, 6.716], [7.76, 14.333, 9.807], [2.912, 4.111, 9.709], [5.125, 2.465, 9.864], [1.913, 3.09, 4.935], [0.143, 4.94, 6.127], [7.182, 9.246, 9.512], [3.146, 10.928, 10.654], [3.646, 9.748, 6.395], [2.196, 0.094, 12.452], [9.069, 3.006, 2.719], [7.013, 11.907, 7.545], [6.065, 1.17, 13.652], [3.089, 8.96, 3.089], [0.894, 2.278, 7.908], [5.954, 3.703, 0.732], [6.708, 3.958, 3.77], [7.033, 7.161, 13.066], [8.697, 11.487, 12.644], [13.263, 7.713, 0.41], [6.351, 9.859, 5.659], [3.535, 6.458, 6.543], [6.532, 12.58, 2.259], [5.958, 9.083, 2.444]]}}, "structure_relaxed_by_dft": {"cubic_cell_side_angstrom": 14.495, "positions_angstrom": {"As": [[12.178, 1.442, 8.852], [10.026, 4.884, 6.241], [4.32, 13.137, 5.395], [8.94, 14.084, 5.373], [1.315, 13.68, 3.127], [10.467, 12.734, 2.381], [10.881, 8.166, 3.169], [0.465, 4.717, 12.791], [12.946, 7.513, 12.326], [12.677, 9.876, 9.5], [11.502, 1.861, 0.477], [12.269, 4.13, 4.023], [1.989, 11.195, 0.476], [13.648, 10.398, 3.092], [2.948, 6.063, 0.745], [9.028, 3.75, 13.305]], "Se": [[9.276, 1.456, 7.026], [3.963, 3.688, 6.259], [2.016, 13.832, 5.479], [4.5, 12.926, 7.767], [10.773, 0.179, 3.893], [8.605, 11.682, 3.574], [6.072, 6.389, 7.392], [4.213, 11.401, 13.914], [9.605, 10.882, 7.216], [13.43, 1.132, 6.808], [9.591, 7.206, 6.547], [0.517, 9.167, 4.589], [0.599, 5.417, 0.647], [11.414, 3.363, 13.065], [13.648, 6.073, 3.984], [9.374, 6.11, 13.58], [13.636, 2.179, 3.178], [8.094, 6.889, 10.096], [11.525, 10.238, 4.299], [11.974, 13.624, 9.786], [10.829, 4.795, 2.214], [5.569, 0.693, 5.398], [8.834, 7.668, 4.374], [10.986, 4.554, 8.464], [12.644, 6.167, 8.53], [1.305, 12.725, 8.781], [13.698, 12.716, 3.83], [9.478, 1.369, 11.057], [3.841, 0.179, 0.117], [13.481, 9.805, 11.813], [5.915, 6.045, 9.818], [0.715, 13.104, 14.486], [6.443, 0.565, 3.152], [9.174, 13.832, 0.641], [0.167, 8.956, 8.516], [2.767, 4.065, 12.382], [6.671, 13.081, 11.838], [9.495, 8.851, 1.327], [9.351, 10.608, 10.569], [0.684, 6.844, 11.709], [3.849, 0.425, 10.521], [2.931, 11.96, 2.615], [3.663, 9.084, 9.015], [14.025, 2.306, 10.134], [8.477, 3.523, 10.952], [11.241, 14.159, 13.994], [10.658, 12.893, 6.641], [11.265, 7.897, 9.512], [3.142, 6.345, 3.137], [13.863, 2.119, 0.824], [6.163, 6.85, 1.056], [3.339, 3.682, 1.004], [4.144, 9.501, 12.552]], "Te": [[11.339, 10.004, 14.467], [0.498, 10.886, 6.874], [14.194, 12.966, 10.748], [7.723, 3.532, 6.792], [7.801, 14.359, 9.899], [2.825, 4.305, 9.787], [5.024, 2.663, 10.151], [1.806, 3.154, 4.88], [0.171, 5.007, 6.158], [7.529, 9.344, 9.304], [3.105, 10.999, 10.647], [3.715, 9.728, 6.527], [2.187, 0.181, 12.519], [9.09, 2.942, 2.775], [7.039, 12.052, 7.46], [6.037, 1.167, 13.944], [3.292, 8.912, 3.114], [0.974, 2.357, 7.939], [5.881, 3.735, 0.79], [6.731, 3.908, 3.793], [7.072, 7.134, 13.151], [8.499, 11.492, 12.78], [13.34, 8.086, 0.415], [6.427, 9.835, 5.81], [3.718, 6.314, 6.505], [6.484, 12.592, 2.452], [6.095, 9.026, 2.477]]}}, "run_times": ["melt and quench on a learned NEP in LAMMPS, and an anneal on PET-MAD-S 1.6, 6 runs (96 to 104 atoms): 1,053 to 1,174 s each on 4 vCPUs (AMD EPYC).", "r²SCAN+rVV10 relaxation in VASP, 6 runs (96 to 104 atoms): 829 to 5,425 s each on 16 vCPUs (AMD EPYC).", "r²SCAN response to a field in VASP, 4 runs (96 to 104 atoms): 1,863 to 4,237 s each on 16 vCPUs (AMD EPYC).", "r²SCAN+rVV10 force constants in VASP, 4 runs (96 to 104 atoms): 505 to 1,330 s each on 16 vCPUs (AMD EPYC, Intel Xeon).", "r²SCAN+rVV10 elastic constants in VASP, 5 runs (96 to 104 atoms): 840 to 2,046 s each on 16 vCPUs (AMD EPYC, Intel Xeon).", "HSE06 levels in VASP, 4 runs (96 to 104 atoms): 146 to 320 s each on 16 vCPUs (AMD EPYC, Intel Xeon).", "r²SCAN optical spectrum in VASP, 4 runs (96 to 104 atoms): 582 to 912 s each on 16 vCPUs (AMD EPYC).", "r²SCAN+rVV10 elastic constants in VASP, with no result: 443 s on 16 vCPUs (AMD EPYC)."]}